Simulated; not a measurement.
{"material": "amorphous SiO₂/largely crystalline HfO₂ with an oxide layer of 75% Mo and 25% Sc", "family": "dipole layers between amorphous silica and largely crystalline hafnia", "design": {"dopant": "Sc", "codopant": "Mo", "share": 75}, "added_cations_1e14_per_cm2": {"Mo": 5.44, "Sc": 1.81}, "method": "Learned potentials made this structure. NEP89 quenched the two films, and PET-MAD relaxed them, and then, with every mass set to 25 u, melted the middle of the stack at 5000 K, held it at 3200 K for 4.5 ps, cooled it to 1400 K in 9 ps and then to 100 K, and relaxed it. r²SCAN at 500 eV (PAW, Γ point, dipole correction) then relaxed it for up to 12 steps, towards 0.12 eV/Å. Atoms tagged 0 stayed where the potentials put them, and those tagged 2 moved as one body. The undoped stacks' and crystalline oxides' values were calculated beforehand in the DFT code, with the same PAW files. A threshold shift is the vacuum step of a blank, which is the same stack with a layer of HfO₂, less this stack's.", "check_against_measurements": "This method missed its check: for six elements, differences between mean shifts were 0.32 V off, where 0.25 was allowed and predicting no change gives 0.44. That supports a large change's direction, and not its size. The other quantities are unchecked. No measured shift was compared for Mo. Measured with Sc alone, in other stacks: −0.05 V for a whole film of its oxide, with fixed charge taken out (Adachi et al., ECS Transactions 11(4), 157, 2007).", "limits": "There is no silicon channel, gate metal or fixed charge, and the layer was put at the interface by hand. The potentials have no explicit long-range electrostatics. PET-MAD's energies favour large dipoles more than r²SCAN's do, so it probably exaggerates differences between layers. The slab's free faces can set its gap. The melt's height is fixed by an assumed volume for each oxide, which the added thickness mostly repeats.", "note": "This is one small glass. Its step scatters from glass to glass by 0.6 to 1.2 V, depending on the layer, so only the mean of many is a prediction. A state's shares are as the DFT code divides it among the atoms, and another division would give other shares.", "zero_of_the_shifts": "The blank only adds HfO₂ to HfO₂, which should shift nothing, yet its vacuum step lies 0.26 ± 0.05 V from that of the stack with no layer, for an unknown cause. So the zero of these shifts is unsure by about that much, and those from the blank were mostly more negative than the measured ones. This layer's mean shift is negative from the blank and positive from the stack with no layer, so the calculation doesn't show which way it moves a threshold.", "threshold_shift_of_all_cells_V": {"mean": -0.142, "standard_error": 0.07, "cells": 127, "mean_from_the_stack_with_no_layer": 0.121}, "r2SCAN": {"vacuum_step_hafnia_less_silica_eV": -1.009, "slab_gap_eV": 2.531, "highest_filled_state_shares": {"Si": 0.0, "O": 0.95, "Hf": 0.05, "Mo": 0.0, "Sc": 0.0}, "lowest_empty_state_shares": {"Si": 0.01, "O": 0.39, "Hf": 0.01, "Mo": 0.58, "Sc": 0.01}, "threshold_shift_V": -1.133, "largest_force_left_eV_per_angstrom": 0.109, "dopants": {"Mo": {"effective_coordination_number": 3.85, "oxygen_bond_angstrom": 1.784, "share_of_its_oxygens_on_Si": 0.14, "share_of_its_oxygens_on_Hf": 0.32}, "Sc": {"effective_coordination_number": 4.61, "oxygen_bond_angstrom": 2.056, "share_of_its_oxygens_on_Si": 0.4, "share_of_its_oxygens_on_Hf": 0.2}}, "Si_O_Si_bridges": 45, "oxygens_on_one_Si": 6, "O_O_bonds": 0}, "structure_from_the_learned_potentials": {"cell_angstrom": [10.5, 10.5, 30.0], "elements": "Si Si O O O Si O Si Si O O Si O O Si O O O O O O Si O O Si Si Si Si O O O Si O O O O Si O Si O O O O O Si O O O Si O O Si O Si O O Si O O O Si O Si O O O O O Si O Si O Hf O Hf O O O O O O O O O Hf Hf Hf Hf O O O O O O O Hf Hf Hf O O O O O Hf Hf O O O O Hf O Hf O O O Hf O Hf Hf O Hf O O Hf O O O O Hf Hf Hf O Hf O O O O O Hf O Hf O O O Mo O Mo O O O O Mo O O O O O O O O O Sc O Mo O O O O Mo O Sc O Mo", "tags": "11010011101110000100101101000010011000100000001101111100010111110011101111111111112121212122211211222122222122221212212212121221212111212111122211111111111111111111111111111", "positions_angstrom": [[9.593, 7.03, 12.159], [5.617, 7.464, 9.39], [6.332, 1.3, 5.052], [4.371, 6.481, 9.841], [5.314, 8.679, 8.26], [4.929, 1.329, 5.906], [4.362, 0.174, 12.349], [8.542, 3.805, 10.373], [3.489, 9.464, 12.943], [9.841, 3.925, 6.779], [6.215, 6.308, 12.685], [7.828, 1.152, 11.519], [1.563, 3.275, 11.249], [1.359, 10.039, 5.299], [8.41, 9.022, 7.246], [3.289, 8.158, 5.479], [5.456, 6.79, 6.275], [8.679, 7.517, 10.892], [3.045, 9.826, 7.492], [9.927, 9.384, 6.817], [5.991, 8.159, 10.81], [8.284, 3.799, 7.241], [4.004, 2.399, 11.107], [8.72, 2.24, 10.727], [10.483, 0.13, 5.944], [0.843, 8.488, 11.65], [7.74, 1.018, 5.826], [6.879, 6.454, 6.97], [4.402, 2.863, 5.986], [0.426, 1.409, 6.814], [4.217, 2.624, 19.284], [3.821, 6.833, 6.258], [3.861, 0.31, 5.216], [7.108, 8.756, 13.166], [8.857, 5.954, 13.061], [8.003, 7.577, 6.641], [0.567, 2.962, 7.206], [3.082, 6.84, 7.737], [2.925, 3.115, 12.059], [7.867, 2.301, 6.813], [8.279, 9.181, 8.838], [9.19, 0.723, 5.073], [6.716, 6.516, 8.589], [3.444, 5.372, 5.632], [4.472, 10.071, 8.265], [1.948, 3.514, 6.631], [7.088, 4.308, 14.167], [3.52, 4.583, 12.576], [2.856, 9.693, 5.862], [10.076, 8.54, 12.842], [7.496, 4.401, 11.464], [3.3, 5.736, 8.885], [6.331, 1.221, 10.906], [7.389, 5.238, 12.853], [8.104, 3.951, 8.833], [0.556, 2.949, 8.824], [3.469, 4.04, 6.581], [0.646, 6.845, 11.64], [7.447, 10.14, 6.608], [7.934, 1.209, 13.114], [5.975, 7.896, 12.45], [4.215, 0.104, 9.76], [0.898, 4.034, 9.999], [2.25, 1.091, 16.403], [3.98, 4.497, 8.086], [5.157, 0.792, 7.44], [9.962, 4.597, 10.511], [8.464, 10.175, 11.218], [4.754, 0.967, 11.01], [7.414, 4.981, 6.545], [9.002, 9.002, 10.259], [0.148, 9.121, 10.316], [7.686, 6.38, 20.888], [10.432, 10.452, 14.817], [7.667, 1.218, 20.733], [0.653, 2.465, 19.238], [9.356, 0.071, 20.968], [4.054, 0.024, 18.82], [9.493, 7.842, 21.294], [7.72, 10.306, 18.966], [5.993, 2.635, 21.189], [9.376, 2.601, 21.203], [2.426, 9.567, 24.939], [5.911, 7.848, 21.304], [2.424, 2.883, 23.414], [2.466, 3.902, 19.55], [5.923, 8.132, 23.419], [9.508, 8.989, 19.586], [4.174, 6.729, 22.933], [5.88, 0.091, 20.793], [9.425, 9.563, 24.944], [7.674, 9.251, 23.126], [2.423, 1.507, 24.886], [9.237, 8.41, 17.551], [10.018, 1.171, 17.274], [4.176, 0.218, 24.511], [2.335, 8.994, 19.556], [9.446, 3.919, 19.61], [2.424, 6.758, 24.889], [0.674, 9.25, 23.123], [0.677, 6.73, 22.932], [4.546, 2.914, 15.385], [0.674, 4.001, 23.121], [5.924, 2.884, 23.414], [7.675, 0.216, 24.512], [2.422, 4.316, 24.94], [7.673, 6.731, 22.933], [2.467, 5.32, 21.086], [4.173, 1.48, 22.93], [7.675, 5.467, 24.512], [0.677, 1.479, 22.928], [9.424, 2.883, 23.413], [9.436, 5.309, 21.136], [5.926, 4.312, 24.943], [4.182, 7.966, 19.431], [4.174, 5.467, 24.514], [7.676, 1.479, 22.929], [5.981, 8.951, 19.555], [0.675, 5.466, 24.511], [9.425, 6.754, 24.886], [0.677, 1.144, 20.768], [4.175, 4.001, 23.126], [2.406, 7.846, 21.284], [9.424, 8.133, 23.418], [7.848, 10.041, 15.778], [4.178, 9.253, 23.122], [9.424, 1.503, 24.882], [7.685, 7.818, 19.529], [2.426, 8.134, 23.416], [4.171, 1.282, 20.757], [0.675, 0.218, 24.51], [4.802, 10.31, 16.02], [4.158, 6.481, 20.827], [7.119, 2.268, 16.048], [5.924, 9.561, 24.948], [0.68, 4.982, 19.374], [9.425, 4.314, 24.941], [2.419, 2.603, 21.21], [5.868, 3.971, 19.518], [7.708, 2.415, 19.055], [0.701, 6.402, 20.862], [5.926, 1.501, 24.881], [7.675, 4.001, 23.124], [5.922, 6.752, 24.889], [7.719, 8.415, 16.625], [2.008, 5.056, 15.008], [6.154, 3.678, 15.684], [7.704, 4.964, 19.351], [4.159, 5.114, 19.235], [2.67, 10.054, 14.232], [0.892, 0.953, 12.641], [0.533, 2.691, 17.002], [0.674, 10.219, 19.291], [6.167, 8.434, 17.516], [5.89, 5.328, 21.044], [0.709, 7.737, 19.354], [4.498, 8.221, 13.098], [9.752, 3.828, 17.38], [2.735, 2.527, 13.582], [4.741, 5.34, 14.997], [7.758, 7.141, 15.512], [8.517, 9.955, 13.744], [2.31, 9.0, 11.907], [3.457, 10.421, 17.041], [2.059, 3.534, 17.464], [2.519, 0.066, 20.923], [6.089, 4.393, 17.264], [0.589, 2.536, 15.18], [3.416, 4.349, 14.439], [1.915, 5.224, 9.541], [8.092, 1.077, 17.424], [2.585, 8.914, 17.346], [1.284, 0.896, 14.284]]}, "structure_after_r2SCAN": {"cell_angstrom": [10.5, 10.5, 30.0], "elements": "Si Si O O O Si O Si Si O O Si O O Si O O O O O O Si O O Si Si Si Si O O O Si O O O O Si O Si O O O O O Si O O O Si O O Si O Si O O Si O O O Si O Si O O O O O Si O Si O Hf O Hf O O O O O O O O O Hf Hf Hf Hf O O O O O O O Hf Hf Hf O O O O O Hf Hf O O O O Hf O Hf O O O Hf O Hf Hf O Hf O O Hf O O O O Hf Hf Hf O Hf O O O O O Hf O Hf O O O Mo O Mo O O O O Mo O O O O O O O O O Sc O Mo O O O O Mo O Sc O Mo", "tags": "11010011101110000100101101000010011000100000001101111100010111110011101111111111112121212122211211222122222122221212212212121221212111212111122211111111111111111111111111111", "positions_angstrom": [[9.728, 6.98, 12.058], [5.628, 7.466, 9.385], [6.332, 1.3, 5.052], [4.377, 6.493, 9.84], [5.314, 8.679, 8.26], [4.929, 1.329, 5.906], [4.469, 0.1, 12.324], [8.594, 3.765, 10.352], [3.585, 9.364, 12.846], [9.841, 3.925, 6.779], [6.368, 6.265, 12.686], [7.908, 1.116, 11.48], [1.643, 3.257, 11.238], [1.359, 10.039, 5.299], [8.41, 9.022, 7.246], [3.289, 8.158, 5.479], [5.456, 6.79, 6.275], [8.769, 7.483, 10.831], [3.045, 9.826, 7.492], [9.927, 9.384, 6.817], [6.068, 8.125, 10.793], [8.284, 3.799, 7.241], [4.09, 2.361, 11.088], [8.789, 2.194, 10.664], [10.483, 0.13, 5.944], [0.956, 8.459, 11.523], [7.74, 1.018, 5.826], [6.879, 6.454, 6.97], [4.402, 2.863, 5.986], [0.426, 1.409, 6.814], [4.522, 2.381, 19.185], [3.821, 6.833, 6.258], [3.861, 0.31, 5.216], [7.187, 8.729, 13.127], [9.024, 5.894, 12.971], [8.003, 7.577, 6.641], [0.567, 2.962, 7.206], [3.082, 6.84, 7.737], [3.01, 3.069, 12.044], [7.867, 2.301, 6.813], [8.279, 9.181, 8.838], [9.19, 0.723, 5.073], [6.716, 6.516, 8.589], [3.444, 5.372, 5.632], [4.472, 10.071, 8.265], [1.948, 3.514, 6.631], [7.31, 4.242, 14.144], [3.607, 4.527, 12.569], [2.856, 9.693, 5.862], [10.211, 8.489, 12.734], [7.565, 4.336, 11.462], [3.312, 5.74, 8.886], [6.41, 1.162, 10.868], [7.542, 5.195, 12.839], [8.104, 3.951, 8.833], [0.556, 2.949, 8.824], [3.469, 4.04, 6.581], [0.766, 6.815, 11.501], [7.447, 10.14, 6.608], [8.031, 1.179, 13.071], [6.075, 7.838, 12.427], [4.236, 0.086, 9.76], [0.943, 4.01, 10.002], [2.418, 0.847, 16.278], [3.98, 4.497, 8.086], [5.157, 0.792, 7.44], [10.005, 4.568, 10.514], [8.57, 10.142, 11.207], [4.829, 0.927, 10.997], [7.414, 4.981, 6.545], [9.074, 8.976, 10.218], [0.219, 9.1, 10.212], [7.979, 6.135, 20.758], [10.539, 10.329, 14.716], [7.947, 0.951, 20.612], [0.922, 2.201, 19.121], [9.635, -0.2, 20.823], [4.302, -0.176, 18.601], [9.774, 7.572, 21.154], [7.983, 10.079, 18.83], [6.297, 2.36, 21.078], [9.666, 2.32, 21.085], [2.723, 9.274, 24.812], [6.22, 7.578, 21.16], [2.721, 2.59, 23.286], [2.768, 3.652, 19.444], [6.22, 7.838, 23.292], [9.801, 8.735, 19.436], [4.471, 6.435, 22.806], [6.147, -0.174, 20.637], [9.722, 9.27, 24.816], [7.971, 8.957, 22.999], [2.72, 1.214, 24.758], [9.525, 8.225, 17.391], [10.246, 0.949, 17.194], [4.473, -0.076, 24.383], [2.615, 8.726, 19.414], [9.731, 3.669, 19.519], [2.721, 6.464, 24.761], [0.971, 8.957, 22.996], [0.974, 6.436, 22.805], [4.75, 2.755, 15.288], [0.971, 3.707, 22.993], [6.221, 2.59, 23.286], [7.972, -0.077, 24.384], [2.719, 4.022, 24.813], [7.97, 6.437, 22.805], [2.765, 5.057, 20.975], [4.47, 1.186, 22.802], [7.972, 5.174, 24.385], [0.974, 1.185, 22.8], [9.722, 2.589, 23.286], [9.724, 5.043, 21.032], [6.223, 4.018, 24.815], [4.473, 7.74, 19.304], [4.471, 5.174, 24.387], [7.973, 1.185, 22.802], [6.283, 8.69, 19.41], [0.972, 5.173, 24.384], [9.722, 6.46, 24.759], [0.965, 0.871, 20.643], [4.472, 3.708, 22.998], [2.693, 7.576, 21.146], [9.722, 7.839, 23.29], [8.048, 9.898, 15.706], [4.474, 8.96, 22.995], [9.721, 1.209, 24.755], [7.983, 7.566, 19.376], [2.722, 7.84, 23.289], [4.456, 1.018, 20.636], [0.972, -0.076, 24.382], [4.945, 9.993, 15.788], [4.45, 6.231, 20.697], [7.335, 2.111, 15.932], [6.221, 9.268, 24.82], [0.972, 4.716, 19.279], [9.722, 4.02, 24.813], [2.697, 2.324, 21.079], [6.166, 3.726, 19.423], [7.981, 2.185, 18.952], [0.99, 6.141, 20.738], [6.222, 1.208, 24.753], [7.972, 3.708, 22.996], [6.219, 6.459, 24.761], [7.987, 8.241, 16.499], [2.254, 4.914, 15.084], [6.359, 3.522, 15.604], [7.999, 4.727, 19.239], [4.447, 4.873, 19.12], [2.742, 9.876, 14.138], [1.047, 0.846, 12.555], [0.786, 2.457, 16.95], [0.969, 9.966, 19.165], [6.426, 8.193, 17.374], [6.179, 5.067, 20.936], [0.988, 7.478, 19.224], [4.575, 8.114, 13.03], [10.024, 3.614, 17.307], [2.87, 2.429, 13.54], [4.974, 5.186, 14.989], [8.045, 7.024, 15.327], [8.636, 9.908, 13.654], [2.437, 8.95, 11.748], [3.652, 10.153, 16.865], [2.334, 3.274, 17.382], [2.828, -0.21, 20.779], [6.322, 4.193, 17.2], [0.761, 2.374, 15.11], [3.624, 4.229, 14.424], [1.934, 5.208, 9.527], [8.323, 0.901, 17.316], [2.803, 8.645, 17.207], [1.405, 0.764, 14.209]]}, "run_times": ["melt and quench of 2 cells with the learned potential PET-MAD, 64 runs (173 atoms): 3,276 to 6,754 s each on 4 vCPUs (AMD EPYC).", "r²SCAN relaxation, 128 runs (173 atoms): 110 to 1,056 s each on 16 vCPUs (AMD EPYC, Intel Xeon).", "HSE06 single point, 4 runs (173 atoms): 512 to 878 s each on 16 vCPUs (AMD EPYC, Intel Xeon)."]}